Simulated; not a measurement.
{"formula": "Sc2SbSe", "space_group": "Pmmn", "property": "electric field gradients and quadrupole couplings", "method": {"name": "r²SCAN", "program": "dft", "known_error": "In our tests on 74 crystals, 83 quadrupole couplings of various elements lay typically 10% from the measured ones, and within 25% four times in five, though small ones can be far off."}, "notes": ["The gradients are for atoms at rest. Vzz is the tensor's principal value of largest size. A coupling is the size of eQVzz/h, for the isotope's tabulated quadrupole moment Q (Stone, IAEA, INDC(NDS)-0833, 2021).", "Spin–orbit coupling is left out, which can move the gradients at and beside Sb. In our tests it moved some heavy elements' by next to nothing, and Bi's in Bi₂Se₃ by over half."], "caution": "Some of these results are doubtful; see the notes after them.", "values": {"sites": {"Sc": {"Vzz_1e21_V_per_m2": -2.7, "asymmetry": 0.02, "isotope": "45Sc", "quadrupole_coupling_size_MHz": 14.4, "highest_NQR_line_MHz": 3.08}, "Sb": {"Vzz_1e21_V_per_m2": 1.77, "asymmetry": 0.56, "Vzz_axis": "along b", "isotope": "121Sb", "quadrupole_coupling_size_MHz": 23.2, "highest_NQR_line_MHz": 6.6}, "Se": {"Vzz_1e21_V_per_m2": -2.97, "asymmetry": 0.67}}}, "structure": {"origin_choice": 2, "cell": {"a": 4.016, "b": 6.66, "c": 6.992}, "sites": [["Sc", "4e", 0.25, 0.0021, 0.2383], ["Sb", "2a", 0.25, 0.25, 0.5827], ["Se", "2b", 0.25, 0.75, 0.9197]], "relaxed_in": "r²SCAN", "starting_structure": "a calculated one from the Open Quantum Materials Database"}, "ground_state": {"method": "r²SCAN", "program": "dft", "energy_above_hull_meV_per_atom": 33, "magnetic_order": "none"}, "notes_on_the_results": {"notes": ["By Löwdin's projections, Sb's p orbital along the axis of Vzz holds 1.37 electrons, and the two across it 1.36 each on average. These counts move charge from anions to cations, so they compare only between sites with like neighbours, and to about 0.03 electron. In our tests an imbalance of under 0.2 electron followed the gradient poorly.", "At Sc and Se, a coarser mesh of k-points may change the gradient by up to a quarter, or by 0.04 × 10²¹ V/m² where it is small.", "The remaining notes are on the crystal's structure and ground state.", "The crystal lies 33 meV per atom above another structure of this formula, one built by analogy with a form of Sc₂SbS, in space group Pnma."]}, "run_times": {"this_property": ["r²SCAN single point with electric field gradients, 2 runs (8 atoms): 10 s (1,008 k-points) and 21 s (2,160 k-points) on 16 vCPUs (AMD EPYC).", "r²SCAN single point (8 atoms, 450 k-points): 26 s on 4 vCPUs (AMD EPYC).", "Together these used 10 vCPU-minutes."]}}